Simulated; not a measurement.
{"formula": "NbVO4", "space_group": "C2", "property": "spontaneous polarisation and its reversal", "method": {"name": "r²SCAN+U (U = 1 eV on V), with a search for a non-polar structure from which the Berry phase could be followed, at 0 K", "program": "The DFT code, with our own scripts for that search", "known_error": "The error of these figures isn't known, since our tests against measurement counted no such run."}, "notes": ["References were sought only in the crystal's primitive cell. An antipolar order that needs a larger cell wasn't tried, and could lie far lower, even below the crystal.", "The remaining notes are on the crystal's structure and ground state.", "In our tests on oxides, the gap in r²SCAN with a U missed measured ones by 0.5 eV on average, and was about as often too wide as too narrow.", "r²SCAN+U can choose the wrong magnetic order, or give one to a crystal that really has none."], "caution": "Some of these results are doubtful; see the notes after them.", "structure": {"cell": {"a": 5.52, "b": 5.501, "c": 5.537, "beta": 119.15}, "sites": [["Nb", "2a", 0, 0, 0], ["V", "2b", 0, 0.2732, 0.5], ["O", "4c", 0.201, 0.0113, 0.4116], ["O", "4c", 0.2107, 0.2679, 0.9296]], "relaxed_in": "r²SCAN+U (U = 1 eV on V)", "starting_structure": "a calculated one from the Materials Project"}, "values": {"spontaneous_polarisation_μC_per_cm2": null, "switching_barrier_upper_bound_meV_per_atom": null, "polar_well_depth_upper_bound_meV_per_atom": null, "ideal_switching_field_upper_bound_MV_per_cm": null}, "ground_state": {"method": "r²SCAN+U", "program": "dft", "energy_above_hull_meV_per_atom": 62, "magnetic_order": "ferromagnetic"}, "notes_on_the_results": {"notes": ["This run failed a check, so its figures are only in these notes, as calculated, and aren't given as values. In r²SCAN+U the crystal's own gap is only 0.11 eV, under our limit of 0.15 eV, below which a Berry phase may not be converged.", "No polarisation or barrier is given. The reference is a non-polar structure halfway to the reversed crystal, but it came out with no gap, or nearly none, which in a magnet may be a failing of the calculation. Each atom is taken straight to a nearby place of its kind in the reversed copy, so routes on which a group turns far, and most on which layers slide, aren't tried.", "Relaxed with its symmetry held, the reference has space group I-4m2, and came out 3.4 meV per atom above the crystal.", "With its own axes and origin, it has a = 3.894 Å and c = 9.643 Å, with Nb at 2a (0, 0, 0), V at 2c (0, 0.5, 0.25), O at 4e (0, 0, 0.2074) and O at 4f (0, 0.5, 0.0343).", "This reference did relax, but we give no depth for the polar well where a calculation on its route failed or is in doubt.", "With a U this crystal's electrons have several states, which weren't searched again in the reference. That could therefore lie lower, so its energy, the well's depth and the field aren't given as values. Where a reference slides back into the crystal, it is relaxed again from a symmetric filling of the orbitals, which can leave it tens of meV per atom too high.", "The remaining notes are on the crystal's structure and ground state.", "The crystal lies 62 meV per atom above another structure of this formula, one from OQMD in space group C2/m."]}, "run_times": {"this_property": ["r²SCAN+U relaxation, 2 runs (6 atoms, 243 k-points, spin-polarised): 25 s (8 steps) and 49 s (10 steps) on 4 vCPUs (AMD EPYC).", "r²SCAN+U relaxation, 2 runs (6 atoms, 512 k-points, spin-polarised): 14 s (2 steps) and 15 s (5 steps) on 16 vCPUs (AMD EPYC).", "r²SCAN+U single point (6 atoms, 1,200 k-points, spin-polarised): 30 s on 4 vCPUs (AMD EPYC).", "Together these used 15 vCPU-minutes."]}}